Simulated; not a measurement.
{"formula": "MnPd3Cu3", "space_group": "P6_3/m", "property": "relaxed structure and formation energy", "method": {"name": "r²SCAN", "program": "dft", "known_error": "On magnetic metals in our tests, it missed measured formation enthalpies by 0.08 eV per atom and volumes by 2% on average. Its competing phases and elements may have used any of our builds. Put on one zero, their energies agreed within 0.13 meV per atom in nine of ten, but about one magnetic run in fifty ended in another state."}, "notes": ["A learned potential took the relaxation's first steps, and DFT finished it. No distortion of lower symmetry was looked for, except any that an order of spins or orbitals brings, so the crystal may be unstable against one.", "The hull is built from a list of measured and predicted phases of these elements, in the same method. Most of those were relaxed by a learned potential and then loosely by DFT, which in a few left the potential's cell as it was.", "In our tests the cohesive energies of 22 transition metals missed by 0.4 eV per atom on average, and a compound carries its elements' errors in proportion.", "The states at the Fermi level are averaged over about 0.1 eV.", "The formation energy is relative to antiferromagnetic δ-Mn (lower in r²SCAN than its usual form), fcc Pd (ferromagnetic in r²SCAN, unlike the real metal; the moments lower that metal by about 10 meV per Pd atom) and fcc Cu.", "Our list of phases has no other structure of this formula, so none was compared.", "r²SCAN can give a metal moments that are too large, or that the real one lacks, and can choose the wrong order."], "values": {"formation_energy_eV_per_atom": -0.171, "energy_above_hull_meV_per_atom": 88, "cohesive_energy_eV_per_atom": 4.06, "band_gap_eV": 0.0, "states_at_fermi_level_per_eV_per_atom": 0.28, "unenhanced_sommerfeld_coefficient_mJ_per_K2_per_mol_of_atoms": 0.66, "density_g_per_cm3": 9.91, "volume_Å3_per_atom": 13.52, "magnetic_order": "ferromagnetic", "kind_of_order_is_decided_in_this_method": true, "net_moment_μB_per_formula_unit": 4.62, "dimensions_of_bonding": 3, "is_polar": false, "nearest_neighbours_Å": {"Mn–Pd": 2.57, "Pd–Cu": 2.57}, "neighbours": {"Mn": "3 Pd at 2.57 Å and 9 Cu (6 at 2.68 and 3 at 2.69 Å) [anticuboctahedron]", "Pd": "1 Mn at 2.57 Å, 5 Cu at 2.57 to 2.70 Å and 6 Pd (4 at 2.76 and 2 at 2.83 Å) [anticuboctahedron]", "Cu": "5 Pd at 2.57 to 2.70 Å, 4 Cu (2 at 2.59 and 2 at 2.74 Å) and 3 Mn (2 at 2.68 and 1 at 2.69 Å) [anticuboctahedron]"}, "lowest_mixture_of_other_formulas": [{"formula": "MnPd2Cu", "space_group": "P4/mmm", "share_of_atoms": 0.429, "formation_energy_eV_per_atom": -0.364, "structure_is_from": "OQMD"}, {"formula": "MnPd4Cu3", "space_group": "P4/mmm", "share_of_atoms": 0.286, "formation_energy_eV_per_atom": -0.257, "structure_is_from": "Alexandria"}, {"formula": "PdCu3", "space_group": "P4/mmm", "share_of_atoms": 0.286, "formation_energy_eV_per_atom": -0.102, "structure_is_from": "the Materials Project"}], "energy_above_that_mixture_meV_per_atom": 88}, "structure": {"cell": {"a": 7.017, "c": 4.437}, "sites": [["Mn", "2c", "1/3", "2/3", 0.25], ["Pd", "6h", 0.0479, 0.2531, 0.25], ["Cu", "6h", 0.4789, 0.3769, 0.25]], "relaxed_in": "r²SCAN", "before_relaxation": {"source": "a calculated one from the Alexandria database", "space_group": "P6_3/m", "cell": {"a": 7.088, "c": 4.479}, "sites": [["Mn", "2c", "1/3", "2/3", 0.25], ["Pd", "6h", 0.0506, 0.2542, 0.25], ["Cu", "6h", 0.4796, 0.3773, 0.25]]}}, "notes_on_the_results": {"notes": ["Its electrons could fill whole bands, but these overlap the next by at least 1.11 eV."]}, "run_times": {"relaxation_and_ground_state": ["The learned potential PET-OMat, first guess at the structure, which DFT may not use (14 atoms): 7 s on 4 vCPUs (Intel Xeon).", "r²SCAN single point, 3 runs (14 atoms, spin-polarised): from 41 s (80 k-points) to 63 s (200 k-points, light settings) on 4 vCPUs (Intel Xeon), summing to 2.6 min.", "r²SCAN single point, 8 runs (spin-polarised): from 14 s (14 atoms, 288 k-points, light settings) to 93 s (28 atoms, 264 k-points) on 16 vCPUs (Intel Xeon), summing to 6.9 min.", "r²SCAN relaxation (14 atoms, 243 k-points, spin-polarised, 5 steps): 33 s on 16 vCPUs (Intel Xeon).", "r²SCAN single point with band energies (14 atoms, 528 k-points, bands at 168 k-points, spin-polarised): 55 s on 16 vCPUs (Intel Xeon).", "Together these used 2.4 vCPU-hours."]}}